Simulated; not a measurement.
{"formula": "MnAsO2", "space_group": "P-1", "property": "orbital make-up of the electronic states", "method": {"name": "r²SCAN+U (U = 1.7 eV on Mn), with Löwdin's projections of the states", "program": "our DFT code", "known_error": "In our tests on eleven compounds of Cr to Ni, VASP's U, which acts on other orbitals than our DFT code's, gave the d states 1 to 9 points more of the valence edge, in one made the lowest empty state another band's, and moved the d states' centre up by up to 0.4 eV and the anion's p down by up to 0.6 in the five where those were compared, while another choice of orbitals often changes a share by 10 to 60% of itself."}, "notes": ["Our DFT code projects the states on free atoms' orbitals, made orthogonal by Löwdin's method, and our own script averages over energy, so counts and shares are approximate.", "A shell's centre is the mean energy of the middle 80% of its filled states, over all its element's atoms, and its marks are the means around their 10% and 90% points. Its count includes its share of the bonds, so a formally empty shell has one too.", "What a shell has below the lowest energy that is counted, as in the 2s bands of N, O and F, is left out, so its count can be short.", "Energies are from the Fermi level, and states are counted down to −12 eV, or −17 for As 4s. A shell may have gaps between its marks, so its centre is a mean and needn't be a level. Weight in a distant band can pull a mark far out, and the centre too.", "The U lowers the filled states of the shell that it acts on and raises the empty ones, so these figures depend on its size.", "Densities of states are of both spins, and are converged to about 5%, except beside narrow peaks and in dips. Those at the Fermi level are averaged over about 0.1 eV, so beside a steep edge they take in its tail.", "The rest of the states lies in shells that aren't named, such as most elements' outer s, or in no orbital, as between the atoms. Most metals' empty p shells aren't projected on, so their neighbours' counts and shares take in part of that weight.", "The remaining notes are on the crystal's structure and ground state.", "The crystal's structure is within 0.1 Å of space group C2/m.", "r²SCAN+U can choose the wrong magnetic order, or give one to a crystal that really has none.", "With a U, an order of the d orbitals can distort a crystal far more than it really does."], "caution": "The crystal's structure or ground state is in some doubt; see the notes after the results.", "structure": {"cell": {"a": 2.889, "b": 3.105, "c": 6.445, "alpha": 101.68, "beta": 90.22, "gamma": 117.28}, "sites": [["Mn", "1a", 0, 0, 0], ["As", "1f", 0.5, 0, 0.5], ["O", "2i", 0.4045, 0.8104, 0.1693]], "relaxed_in": "r²SCAN+U (U = 1.7 eV on Mn)", "starting_structure": "a calculated one from the Alexandria database"}, "values": {"filled_shells": {"Mn 3d": {"electrons_per_atom": 5.0, "centre_eV": -4.88, "lower_mark_eV": -7.2, "upper_mark_eV": -2.2}, "As 4s": {"electrons_per_atom": 1.8, "centre_eV": -10.04, "lower_mark_eV": -12.8, "upper_mark_eV": -2.6}, "As 4p": {"electrons_per_atom": 2.4, "centre_eV": -3.99, "lower_mark_eV": -7.9, "upper_mark_eV": -0.7}, "O 2p": {"electrons_per_atom": 5.0, "centre_eV": -5.18, "lower_mark_eV": -7.6, "upper_mark_eV": -2.6}}, "states_at_the_fermi_level_per_eV_per_atom": 0.28, "mean_states_per_eV_per_atom_in_ranges_from_the_fermi_level": {"−1.5 to 0 eV": 0.17, "−0.3 to 0 eV": 0.21, "0 to 0.3 eV": 0.35, "0 to 1.5 eV": 0.26}, "shares_at_the_fermi_level_percent": {"As 4p": 34, "Mn 3d": 33, "O 2p": 23, "As 4s": 4, "the rest": 5}, "states_at_the_fermi_level_per_eV_per_atom_of_its_element": {"Mn 3d": 0.38, "As 4s": 0.05, "As 4p": 0.39, "O 2p": 0.13}}, "ground_state": {"method": "r²SCAN+U", "program": "our DFT code", "energy_above_hull_meV_per_atom": 245, "magnetic_order": "antiferromagnetic", "kind_of_order_is_decided_in_this_method": false}, "notes_on_the_results": {"notes": ["Within 1.5 eV of the Fermi level the density of states, per eV and atom and averaged over about 0.1 eV, is highest (0.46) at the lower end of that range. Within 1.5 eV of the Fermi level it is lowest (0.12) at −0.55 eV.", "The remaining notes are on the crystal's structure and ground state.", "The crystal's relaxation began in space group R-3m with 4 atoms in the primitive cell, and didn't keep that symmetry.", "The electrons with a U may settle in several states, and this is the lowest that a search found in this cell.", "The crystal comes out as a metal with its U, which suits insulators: a U favours moments, and an order of charges or orbitals that would open a gap can be missed."]}, "run_times": {"this_property": ["Our DFT code, r²SCAN+U single point with density of states (8 atoms, 504 k-points, 3,003-point k-mesh for the density of states, spin-polarised): 52 s on 16 vCPUs (AMD EPYC)."]}}